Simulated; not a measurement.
{"subject": "Segregation of O to the coincidence interface of Al(111) with Ti-terminated TiN(111)", "series": ["Guests at the coincidence interface of Al(111) with Ti-terminated TiN(111), in which the guest changes", "O at the interfaces of Al (fcc), in which the other material or the faces that meet changes"], "method": "Plane-wave PAW r²SCAN, at a cutoff of 540 eV, with no spin–orbit coupling, zero-point energy or entropy. The periodic cell has 161 sites and one guest for every 0.90 nm² of the interface, 10.2 Å from its images. Its size is fixed, and its second interface, whose atoms are held, is 13.9 Å away across the Al. The learned potential PET-MAD proposed forms at the interface from 66 starts, and from more in a second search. r²SCAN relaxed 8 of those forms, mostly the likeliest to be lowest. The perfect crystal, in a cell of 256 sites, was searched likewise. The starts had the guest both on sites and in holes, and an atom that it replaces goes to the perfect crystal. A guest beside a vacancy wasn't tried, and a large one may lie lower there. Nor was it tried on the sites of the TiN or inside that, where it may lie lower. Relaxations ran to 0.015 eV/Å, looser than the program's default, on 4 k-points with a Gaussian smearing of 0.25 eV. Each energy is a single point on 28 k-points, at a smearing of 0.15 eV, with a search for lower electronic states, extrapolated to no smearing. In those the program solves a few k-points and interpolates to the rest, which isn't its default, and the search's trials take a coarser mesh. The other cells' meshes are about as dense. The other methods are such single points on r²SCAN's lowest structures, scaled to their own volume of Al: PBEsol (510 eV, lengths × 1.0048) and RPBE (510 eV, lengths × 1.0177). Neighbours are an element's atoms up to 1.25 times as far as its nearest. A Bader charge is left out where the program warned that the basins are ill-defined. A segregation energy is a form's energy less that of the guest's lowest form in the perfect crystal, so a negative one means that the interface binds it. Whether the guest would dissolve or precipitate isn't tested.", "known_errors": "In our tests on 6 cases at interfaces, twice the area moved the lowest segregation energy by 0.04 eV on average (8% of the mean size, and at most 0.11 eV), and the change in the work of separation by 0.07 eV on average (8% of the mean size, and at most 0.18 eV). Harder searches on other potentials found a form over 0.05 eV lower, in the bulk or at the interface, in none of 20 random cases, and on the faces in 4 of 20. None of those tests had a compound wire or SiO2. ", "lab_check": "Too few measurements could be compared to pass or fail our segregation energies at interfaces. Against the only one, a loosely measured enthalpy at Al's interface with Al₂O₃, r²SCAN bound the guest too weakly, by 57% of the measured size.", "clean_interface": {"method": "r²SCAN", "surface_cells_of_wire_and_partner": [13, 12], "angle_between_their_shortest_lattice_vectors_deg": 16.1, "wire_strain_percent": 0, "partner_principal_strains_percent": [-1.7, -1.7], "wire_thickness_A": 13.9, "partner_thickness_A": 9.6, "wire_atoms_in_a_full_layer": 13, "wire_atoms_added_at_the_interface": -1, "wires_outer_layers": [{"atoms": 12, "spacing_from_the_partners_first_layer_A": 2.22}], "pairs_across_the_interface": {"Al-N": {"shortest_A": 3.73}, "Al-Ti": {"shortest_A": 2.75, "within_3.37_A": {"pairs_per_nm2": 40.1, "mean_A": 2.79}}}, "parted_face": "The faces keep the interface's own arrangement or number of atoms, so they aren't both perfect.", "work_of_adhesion_against_a_perfect_face_J_m2": 3.71, "work_of_parting_one_layer_within_the_wire_J_m2": 1.79, "found_by": "learned potentials' searches over translations and the number of the wire's atoms, with the lowest forms relaxed in r²SCAN. The orientation and termination were chosen, and the interface was kept sharp."}, "in_the_perfect_crystal": [{"form": "interstitial", "r²SCAN": {"nearest_site_of_the_clean_cell_A": 1.73, "guest_to_neighbours_A": {"Al": [1.87, 1.87, 1.87, 1.87]}, "guest_Voronoi_volume_A3": 10.2, "largest_move_of_the_host_A": 0.14, "guest_Bader_charge_e": -1.93}}, {"form": "off its site, with one Al site left empty 1.8 Å away", "r²SCAN": {"site_without_the_guest": {"neighbours": "12 Al at a mean 2.82 Å", "Voronoi_volume_A3": 15.9}, "guest_off_that_site_A": 1.75, "guest_to_neighbours_A": {"Al": [1.8, 1.8, 1.8]}, "guest_Voronoi_volume_A3": 13.9, "largest_move_of_the_host_A": 0.1, "guest_Bader_charge_e": -1.83, "above_the_lowest_eV": 0.57}}], "at_the_interface": [{"form": "interstitial, 2.8 Å from the plane", "such_places_per_nm2": 3.34, "r²SCAN": {"nearest_site_of_the_clean_cell_A": 1.64, "guest_to_neighbours_A": {"Al": [1.83, 1.87, 1.89, 1.93]}, "guest_Voronoi_volume_A3": 10.5, "largest_move_of_the_host_A": 0.25, "segregation_energy_eV": -0.44}}, {"form": "interstitial, 2.8 Å from the plane", "such_places_per_nm2": 3.34, "r²SCAN": {"nearest_site_of_the_clean_cell_A": 1.51, "guest_to_neighbours_A": {"Al": [1.84, 1.84, 1.9, 1.96]}, "guest_Voronoi_volume_A3": 10.5, "largest_move_of_the_host_A": 0.4, "segregation_energy_eV": -0.26}}, {"form": "interstitial, 1.6 Å from the plane", "such_places_per_nm2": 3.34, "r²SCAN": {"nearest_site_of_the_clean_cell_A": 1.71, "guest_to_neighbours_A": {"Al": [1.89, 1.9, 1.93, 1.96]}, "guest_Voronoi_volume_A3": 10.4, "largest_move_of_the_host_A": 0.18, "segregation_energy_eV": -0.25}}, {"form": "interstitial, 4.0 Å from the plane", "such_places_per_nm2": 1.11, "r²SCAN": {"nearest_site_of_the_clean_cell_A": 1.72, "guest_to_neighbours_A": {"Al": [1.88, 1.88, 1.88, 1.89]}, "guest_Voronoi_volume_A3": 10.4, "largest_move_of_the_host_A": 0.16, "segregation_energy_eV": -0.18}}, {"form": "interstitial, 1.1 Å from the plane", "such_places_per_nm2": 3.34, "r²SCAN": {"nearest_site_of_the_clean_cell_A": 1.66, "guest_to_neighbours_A": {"Al": [1.84, 1.85, 1.85], "Ti": [2.14]}, "guest_Voronoi_volume_A3": 10.9, "largest_move_of_the_host_A": 0.18, "guest_Bader_charge_e": -1.83, "segregation_energy_eV": -0.12}}, {"form": "interstitial, 1.1 Å from the plane", "such_places_per_nm2": 3.34, "r²SCAN": {"nearest_site_of_the_clean_cell_A": 1.67, "guest_to_neighbours_A": {"Al": [1.84, 1.86, 1.86], "Ti": [2.13]}, "guest_Voronoi_volume_A3": 10.6, "largest_move_of_the_host_A": 0.17, "guest_Bader_charge_e": -1.83, "segregation_energy_eV": -0.07}}], "lowest_form": {"segregation_energy_eV": {"r²SCAN": -0.44, "PBEsol": -0.44, "RPBE": -0.42}, "agreement": "The methods agree on the sign. In r²SCAN, PBEsol and RPBE the interface binds the guest. They span 0.02 eV, or 5% of the largest."}, "cohesion": {"method": "The cell is parted between its two materials by 13 Å of vacuum, with a dipole correction, and relaxed. The change in the work of separation is the guest's energy on the faces less that in its lowest form at the interface (Rice and Wang's measure), so a positive one strengthens it and a negative one embrittles it. This is ideal brittle parting, with no plasticity, and it matters only as far as the guest gathers there. r²SCAN relaxed 12 of the potential's forms on the faces. Places that would also send a loosely bound Al atom of the face to the perfect crystal aren't counted. The two materials stay joined at the cell's second interface.", "lab_check": "This sort missed its lab check, of the sign of a guest's effect on adhesion. With the guest in the lowest form that counted on either face, r²SCAN (in some cases r²SCAN+rVV10) had the right sign in 12 of 13 cases where it lowers a measured adhesion, and in 6 of 11 where it raises one (3 of 11 before we found values on oxides' faces unsound, and stopped counting them). With the guest kept on the wire's face those were 9 of 13 and 9 of 11. Most of the measurements are loose, and a bare face can be far more reactive than a real one.", "doubts": ["Some of these results are doubtful; see the notes after them."], "with_the_guest_on_the_face_of_the_wire": {"form": "added, 0.8 Å beyond the outermost plane of the face of Al", "r²SCAN": {"guest_to_neighbours_A": {"Al": [1.84, 1.84, 1.84]}, "largest_move_of_the_host_A": 0.08, "guest_Bader_charge_e": -1.84, "change_in_work_function_eV": -0.01, "segregation_energy_eV": -1.0}, "change_in_work_of_separation_eV_per_guest": {"r²SCAN": -0.56, "PBEsol": -0.42, "RPBE": -0.53}, "at_this_coverage": {"r²SCAN": {"J_m2": -0.1, "percent_of_the_clean_work": -2.4}}, "agreement": "The methods agree on the sign. In r²SCAN, PBEsol and RPBE it lowers the work of this parting, which isn't the easiest. They span 0.14 eV, or 25% of the largest."}, "with_the_guest_on_the_face_of_the_other_material": {"form": "added, 1.1 Å beyond the outermost plane of the face of TiN", "r²SCAN": {"guest_to_neighbours_A": {"Ti": [1.96, 1.96, 1.96]}, "largest_move_of_the_host_A": 0.09, "guest_Bader_charge_e": -1.28, "change_in_work_function_eV": -0.05, "segregation_energy_eV": -1.96}, "change_in_work_of_separation_eV_per_guest": {"r²SCAN": -1.52, "PBEsol": -1.46, "RPBE": -1.53}, "at_this_coverage": {"r²SCAN": {"J_m2": -0.27, "percent_of_the_clean_work": -6.6}}, "agreement": "The methods agree on the sign. In r²SCAN, PBEsol and RPBE it lowers the work of separation of the interface. They span 0.07 eV, or 5% of the largest."}, "notes_on_the_results": {"doubts": ["Relaxed again without the guest, the host of the form on the Al ends in another form, 1.64 eV below the clean parted cell in r²SCAN. The guest's energies there count from that host. If it takes that form only once the guest has gone, they're too high by as much.", "In r²SCAN, PBEsol and RPBE, on the faces, the cell without the guest is magnetic, and the guest can change its moments.", "The clean Al parts more easily within itself, so this isn't where the joint would break, and its own atoms may also gain by staying on the other face.", "So its faces are metastable, and the value of a guest that disturbs them is unsure by up to about 1.6 eV."]}}, "structure": {"about": "The lowest form at the interface, relaxed in r²SCAN, in Å, from the guest outwards. The interface is normal to z.", "cell": [[9.887, 2.446, 0.0], [-7.062, 7.339, 0.0], [0.0, 0.0, 23.501]], "atoms": "O 0.00 0.00 0.00; Al 0.09 0.16 1.82; Al 1.52 0.79 -0.75; Al -1.55 0.76 -0.79; Al -0.09 -1.80 -0.69; Al -1.94 -1.99 1.72; Al -0.02 3.19 -0.85; Al 0.88 -2.77 1.70; Al 2.78 -1.80 -0.72; Al -0.06 1.51 -3.05; Al -2.77 1.04 1.69; Al 1.36 -0.94 -3.00; Al -2.93 -1.73 -0.76; Al -1.47 -0.94 -3.03; Al 3.02 -0.56 1.68; Al -0.66 3.02 1.72; Al 2.23 2.21 1.71; Ti -0.33 -1.48 3.91; Ti -1.05 1.40 3.92; Al -2.87 3.12 -0.77; Al 4.21 0.69 -0.75; Al 2.80 3.22 -0.73; Ti 1.78 0.58 3.91; Al 2.79 1.51 -3.06; Al -4.31 0.70 -0.69; Al 1.37 -4.19 -0.72; Al -2.92 1.51 -3.08; Al -1.50 -4.17 -0.81; Al -0.05 -3.39 -3.04; Ti -3.15 -0.65 3.92; Al -4.75 -1.02 1.69; Ti 2.49 -2.26 3.91; Al 1.37 3.95 -3.08; Al -1.49 3.95 -3.09; Al 4.16 -0.94 -3.06; Al -1.26 -4.82 1.73; N -1.51 -0.24 5.08; Al 3.66 -3.44 1.71; Ti 1.07 3.42 3.93; Al 2.74 -3.40 -3.05; Al -0.06 -0.17 -5.34; N 1.31 -1.05 5.08; Al -4.29 -0.93 -3.07; N 0.60 1.80 5.09; Ti -2.45 -3.51 3.93; Ti 0.37 -4.32 3.93; Al 5.58 -1.77 -0.85; Ti -3.87 2.22 3.93; Al 1.35 2.27 -5.34; Al -1.48 2.27 -5.35; Al 2.74 -0.16 -5.35; N -0.80 -3.10 5.09; Al -5.52 1.77 1.68; Ti 4.61 -0.23 3.92; Al 1.35 -2.59 -5.35; Al -2.88 -0.16 -5.38; Al -1.47 -2.59 -5.34; N -2.22 2.62 5.09; N 3.43 0.99 5.09; Al 5.83 -1.44 1.73; Ti 0.14 0.17 6.29; N -3.62 -2.28 5.08; Al -5.71 1.50 -3.06; N -4.33 0.58 5.08; N 2.02 -3.90 5.08; N 4.14 -1.86 5.09; Ti -1.98 -1.87 6.30; Ti 0.85 -2.68 6.30; Ti -2.69 0.99 6.30; Ti 2.96 -0.64 6.30; Ti -0.57 3.03 6.30; Ti 2.26 2.21 6.30; Ti -5.99 0.17 3.92; Al 4.14 -2.61 -5.35; Al -4.31 2.29 -5.38; Ti 5.31 -3.09 3.93; Al 7.00 -0.93 -3.08; N -0.33 -1.46 7.57; Al 5.57 -0.15 -5.36; N -1.04 1.40 7.56; N 1.78 0.58 7.57; Al 1.36 0.62 -7.66; Al -1.45 0.63 -7.68; Al -5.72 -0.16 -5.38; Al -0.09 -1.79 -7.67; Ti -1.27 -4.73 6.31; Ti -4.80 -1.05 6.30; Ti 3.67 -3.49 6.30; Al -0.02 3.06 -7.60; N -3.15 -0.64 7.56; N 2.50 -2.27 7.57; Al 2.72 -1.84 -7.66; N 1.08 3.43 7.57; Al -2.92 -1.83 -7.66; Ti -5.51 1.80 6.30; Ti 5.79 -1.46 6.30; N -2.44 -3.50 7.57; Al 2.75 3.08 -7.65; N 0.38 -4.32 7.56; Al -2.90 3.05 -7.66; Al 4.14 0.59 -7.67; N -3.86 2.21 7.56; Al -4.31 0.62 -7.66; Al -1.51 -4.22 -7.60; N 4.62 -0.23 7.56; N -7.16 1.39 5.09; Ti -1.50 -0.24 8.83; Ti 1.32 -1.05 8.83; Ti 0.60 1.80 8.83; N 6.96 -2.69 5.09; Al 6.99 -2.60 -5.34; Al -7.12 2.30 -5.37; Ti -0.79 -3.10 8.83; Ti -2.21 2.63 8.84; Ti 3.43 0.99 8.83; Al 5.53 -1.87 -7.60; N -5.98 0.17 7.56; N 5.32 -3.08 7.57; Ti -3.62 -2.28 8.84; Ti -4.33 0.58 8.82; Ti 2.03 -3.90 8.83; Ti 4.15 -1.85 8.83; N 0.12 0.18 10.05; Al -5.75 3.10 -7.68; Al 0.26 1.50 -10.00; Al -1.59 -0.89 -10.00; Al 1.32 -1.05 -10.03; N -1.96 -1.86 10.04; N -2.70 1.00 10.01; N 0.86 -2.70 10.05; Al -2.89 1.35 -9.98; N 2.98 -0.62 10.05; Al 2.91 1.39 -10.00; Al -0.36 -3.24 -10.00; N 2.26 2.20 10.04; N -0.60 3.04 10.06; Al -1.34 3.60 -9.85; Al 1.45 4.11 -9.85; Al 4.06 -1.41 -10.00; Al -4.38 -1.05 -9.98; Al 2.64 -3.65 -10.00; N -4.78 -1.04 10.01; N -1.26 -4.76 10.06; N 3.66 -3.48 10.04; Ti -0.29 -1.47 11.21; Ti 1.76 0.56 11.21; Ti -1.10 1.40 11.23; Ti -7.16 1.39 8.84; N -5.51 1.78 10.01; Ti 6.97 -2.68 8.84; Al -5.71 1.44 -9.98; Ti -3.12 -0.61 11.19; Ti 2.50 -2.24 11.21; N 5.82 -1.43 10.06; Ti 1.05 3.36 11.19; Al 6.68 -1.07 -9.85; Ti -2.36 -3.49 11.19; Ti 0.41 -4.37 11.23; Ti -3.91 2.22 11.19; Ti 4.65 -0.18 11.23; Ti -5.96 0.12 11.19; Ti 5.27 -3.01 11.19"}, "run_times": ["relaxations with the learned potential PET-MAD, which propose the guest's sites, 4 runs (161 to 256 atoms): 221 to 858 s each on 16 vCPUs (AMD EPYC).", "r²SCAN relaxation, 13 runs (161 to 257 atoms): 103 to 385 s each on 8 vCPUs (AMD EPYC, Intel Xeon).", "r²SCAN single point, with a search for lower electronic states, in the DFT code, 3 runs (256 to 257 atoms): 139 to 242 s each on 32 vCPUs (AMD EPYC, Intel Xeon).", "PBEsol stresses of the perfect crystal, for its lattice, in the DFT code (1 atoms): 4 s on 16 vCPUs (AMD EPYC).", "PBEsol single point, with a search for lower electronic states, in the DFT code, 7 runs (161 to 257 atoms): 16 to 82 s each on one H100.", "PBEsol single point, with a search for lower electronic states, in the DFT code (256 atoms): 109 s on 32 vCPUs (AMD EPYC).", "RPBE stresses of the perfect crystal, for its lattice, in the DFT code (1 atoms): 4 s on 16 vCPUs (AMD EPYC).", "RPBE single point, with a search for lower electronic states, in the DFT code, 7 runs (161 to 257 atoms): 17 to 76 s each on one H100.", "RPBE single point, with a search for lower electronic states, in the DFT code (256 atoms): 104 s on 32 vCPUs (AMD EPYC).", "r²SCAN single point, with a search for lower electronic states, in the DFT code (161 atoms): 586 s on 16 vCPUs (Intel Xeon).", "r²SCAN single point, with a search for lower electronic states, in the DFT code, 11 runs (161 to 162 atoms): 40 to 174 s each on one H100.", "PBEsol single point, with a search for lower electronic states, in the DFT code (161 atoms): 368 s on 16 vCPUs (Intel Xeon).", "RPBE single point, with a search for lower electronic states, in the DFT code (161 atoms): 528 s on 16 vCPUs (Intel Xeon).", "r²SCAN relaxation (161 atoms): 651 s on 16 vCPUs (Intel Xeon).", "r²SCAN relaxation, 28 runs (160 to 162 atoms): 17 to 52 s each on one H100."]}